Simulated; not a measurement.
{"formula": "CuV2O6", "space_group": "C2/m", "property": "pair of antisites", "of": {"defect": "Cu and V on each other's sites", "charge": 0}, "method": {"name": "r²SCAN supercell, relaxed in a fixed cell", "program": "dft", "known_error": "It wasn't checked against measurement; in our tests larger cells changed it by up to 0.52 eV, and may change it by more where the two atoms aren't neighbours or leave their sites."}, "notes": ["Two nearby atoms of unlike elements, from among Cu and V, were exchanged in an antiferromagnetic supercell of 108 atoms that repeats every 10.5 Å, and all atoms were relaxed in the fixed cell.", "Only the neutral defect was calculated, though in a crystal with a gap a charged one may cost less.", "The remaining notes are on the crystal's structure and ground state.", "r²SCAN can choose the wrong magnetic order, or give one to a crystal that really has none."], "caution": "The crystal's structure or ground state is in some doubt; see the notes after the results.", "structure": {"cell": {"a": 9.199, "b": 3.502, "c": 6.507, "beta": 109.02}, "sites": [["Cu", "2a", 0, 0, 0], ["V", "4i", 0.1986, 0, 0.6646], ["O", "4i", 0.0372, 0, 0.7337], ["O", "4i", 0.3033, 0, 0.4278], ["O", "4i", 0.3464, 0, 0.892]], "relaxed_in": "r²SCAN", "starting_structure": "a calculated one from the Open Quantum Materials Database"}, "values": {"energy_to_exchange_two_nearby_atoms_eV": 2.35}, "ground_state": {"method": "r²SCAN", "program": "dft", "energy_above_hull_meV_per_atom": 8, "magnetic_order": "antiferromagnetic"}, "notes_on_the_results": {"notes": ["The cheapest pair is Cu–V (3.40 Å), whose exchange takes 2.35 eV.", "The mean distance to the atoms that were nearest to each site goes from 1.87 to 1.86 Å with V on Cu's site (2 O) and from 1.67 to 2.01 Å with Cu on V's site (2 O, which end at 1.84 to 2.19 Å). The distances that shorten by 0.4 Å or more, to under 3.6 Å, are 1 O–V from 2.22 to 1.60 Å, 1 O–V from 2.79 to 2.10 Å, 1 Cu–V from 3.58 to 2.98 Å, 1 Cu–O from 2.79 to 2.33 Å, 1 O–V from 3.87 to 3.41 Å and 1 O–O from 3.50 to 2.76 Å.", "The exchanged atoms' moments: Cu +0.6 μB, against +0.7 on its own site. Each is counted in a sphere whose size follows the atom's shortest bond, so part of a change can come from that. The crystal's gap in r²SCAN is 1.22 eV, and the swap leaves 4.0 electrons in it, about 0.6 eV above the valence band. Its empty levels lie down to about 0.3 eV under the conduction band, and further filled levels lie up to about 0.3 eV above the valence band.", "The swap is set against the supercell relaxed without it, which lies 0.17 eV under the undistorted crystal. A learned potential (PET-OMat) finds the crystal itself ready to distort, as DFT does, so DFT started from the undistorted crystal. Other minima weren't looked for, and one may be lower. Also relaxed: Cu–V (3.27 Å), 0.52 eV higher.", "The remaining notes are on the crystal's structure and ground state.", "The crystal lies 8 meV per atom above another structure of this formula, one from the Materials Project in space group P-1.", "Without a U, the gap in r²SCAN of a compound with moments on an open d shell can be several times too narrow."]}, "run_times": {"this_property": ["The learned potential PET-OMat, relaxations of a supercell with an antisite pair (108 atoms, 2 defect positions): 98 s on 16 vCPUs (Intel Xeon).", "r²SCAN relaxation in a fixed cell, 4 runs (108 atoms, 6 k-points, spin-polarised): from 2.5 min (8 steps) to 5.0 min (11 steps) on 16 vCPUs (Intel Xeon), summing to 14 min.", "r²SCAN single point, 8 runs (spin-polarised): from 11 s (18 atoms, 90 k-points) to 3.6 min (108 atoms, 15 k-points) on 16 vCPUs, summing to 12 min.", "r²SCAN single point (18 atoms, 36 k-points, spin-polarised): 16 s on 4 vCPUs (AMD EPYC).", "Together these used 7.3 vCPU-hours.", "Its runs, timed or not, include those on the perfect crystal."]}}